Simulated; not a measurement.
{"material": "Sn(100) on SnO₂(110) (rutile structure)", "family": "metal films on oxides and halides", "design": {"metal": "Sn(100)", "substrate": "SnO2(110)"}, "interface": "Sn(100) on SnO₂(110) (rutile structure)", "metal_structure": "β-tin", "model": "A clean film on a clean face, at 0 K. It is strained to a common cell with at least six of its atoms to a layer, and never to a smaller one or a multiple of that, even where the two lattices match, so it usually meets the face at many different sites. The work of adhesion is the work to part them, or twice the metal's surface energy if that is less. The contact angle follows from it by the Young–Dupré equation.", "method": "r²SCAN+rVV10 with PAW at 450 eV, in the DFT code. The learned potential PET-MAD searched for the face's reconstruction and the film's placing, and DFT relaxed the lowest that it found, with the ceramic's lower half held and the film's outer layers rigid. There is no dipole correction. Each material's crystal and surface energy, and an insulator's band edges, were calculated once beforehand, and aren't among this design's timed runs.", "check_against_measurements": {"summary": "The work of adhesion was compared with published wetting, mostly read at second hand (Harding 1970, Ogino 1973, Li 1992, Gladkikh 2015, and others). Nearly all is of liquid drops, whose works were divided by 0.78, the median ratio of the liquids' measured tensions to the calculated surface energies. On 46 pairs, changes were 0.73 J/m² off, against 0.84 for predicting none, but changes of substrate alone were no better than predicting none, and Fe, Co and Ni on silica came out about 1 J/m² too low. So the least change is supported only for a change of metal. A single contact angle, fitted to all pairs, does better, at 0.60. Pairs that reacted in the laboratory were left out, though some are allowed here, such as Ti on MgO. The angle was not scored, and the height and the barrier are unchecked. Three pairs that were found later, on Y₂O₃ and BaTiO₃, were missed by 0.4 to 0.6 J/m², and leave those figures nearly as they are. Only 16 of the listed crystals were compared, so the rest are unchecked, as are films of Sb, Bi and compounds.", "properties": {"work of adhesion": {"bar": "missed, with an error in a change of 0.73 J/m² where at most 0.45 was allowed, and 73% of signs right where 80% were needed", "least_change_taken_as_resolved": "0.8 J/m²"}}, "failed": {"a work of adhesion's change between two substrates": "an error in a change of 0.68 J/m², against a bar of 0.45 and 0.60 for predicting no change"}}, "warnings": ["A barrier below about 1 eV may be no barrier at all, since r²SCAN's Fermi level stops near its own conduction edge, which lies up to 0.8 eV below HSE06's."], "caution": "Some of these results are doubtful; see the notes after them.", "work_of_adhesion_J_per_m2": 1.19, "work_to_part_J_per_m2": 1.39, "work_to_part_before_sides_relax_J_per_m2": 2.09, "work_to_part_by_PET_MAD_J_per_m2": 0.93, "given_back_as_sides_relax_J_per_m2": {"film": 0.24, "ceramic": 0.46}, "contact_angle_degrees": 0, "metal_surface_energy_J_per_m2": 0.59, "ceramic_surface_energy_mean_of_both_faces_J_per_m2": 1.61, "first_layer_above_highest_ceramic_atom_angstrom": 2.03, "first_layer_to_nearest_ceramic_atom": {"Sn–O": {"least_angstrom": 2.11, "mean_angstrom": 2.93, "film_atoms": 10, "film_atoms_near_the_least": 4, "near_means_within_angstrom": 0.35}, "Sn–Sn": {"least_angstrom": 2.93, "mean_angstrom": 3.61, "film_atoms": 10, "film_atoms_near_the_least": 4, "near_means_within_angstrom": 0.35}}, "in_the_top_angstrom_of_a_cell_of_the_bare_face": "1 O", "area_angstrom2": 85.8, "film_principal_strains": [-0.0084, -0.0647], "angle_as_laid_between_film_shortest_in_plane_bond_and_face_shortest_repeat_degrees": 13.1, "k_mesh": [4, 2, 1], "electron_barrier_with_HSE06_edges_eV": -0.27, "ceramic_HSE06_gap_on_its_mesh_eV": 2.92, "barrier_range_over_the_middle_atoms_eV": 0.76, "barrier_definition": "The bulk's HSE06 conduction edge, lined up on the electrostatic potential at the slab's middle atoms, less the slab's r²SCAN+rVV10 Fermi level. The range is the span of those atoms' line-ups. That span is between single sites of a thin, relaxed slab, and isn't the mean's error. In 173 test designs the innermost atoms alone moved the mean by at most about 0.25 eV.", "bulk_HSE06_and_r2SCAN_edges_seconds_on_16_CPUs": 33, "structure_relaxed_by_PET_MAD": {"cell_angstrom": [[0.0, 6.395, 0.0], [-13.424, 0.0, 0.0], [0.0, 0.0, 32.069]], "elements": ["O", "O", "O", "O", "Sn", "Sn", "Sn", "Sn", "Sn", "Sn", "Sn", "Sn", "O", "O", "O", "O", "O", "O", "O", "O", "O", "O", "O", "O", "O", "O", "O", "O", "Sn", "Sn", "Sn", "Sn", "Sn", "Sn", "Sn", "Sn", "O", "O", "O", "O", "O", "O", "O", "O", "O", "O", "O", "O", "O", "O", "O", "O", "Sn", "Sn", "Sn", "Sn", "Sn", "Sn", "Sn", "Sn", "O", "O", "O", "O", "O", "O", "O", "O", "O", "O", "O", "O", "Sn", "Sn", "Sn", "Sn", "Sn", "Sn", "Sn", "Sn", "Sn", "Sn", "Sn", "Sn", "Sn", "Sn", "Sn", "Sn", "Sn", "Sn", "Sn", "Sn", "Sn", "Sn", "Sn", "Sn", "Sn", "Sn", "Sn", "Sn", "Sn", "Sn", "Sn", "Sn", "Sn", "Sn", "Sn", "Sn", "Sn", "Sn", "Sn", "Sn"], "positions_angstrom": [[-3.357, 0.0, 5.5], [-10.069, 0.0, 5.5], [-3.357, 3.197, 5.5], [-10.069, 3.197, 5.5], [-0.0, 6.395, 6.886], [-6.712, 6.395, 6.886], [-0.0, 3.197, 6.886], [-6.712, 3.197, 6.886], [-3.356, 1.599, 6.672], [-10.068, 1.599, 6.672], [-3.356, 4.796, 6.672], [-10.068, 4.796, 6.672], [-5.468, 1.598, 6.657], [-12.18, 1.598, 6.657], [-5.468, 4.796, 6.657], [-12.18, 4.796, 6.657], [-1.244, 1.598, 6.657], [-7.956, 1.598, 6.657], [-1.244, 4.796, 6.657], [-7.956, 4.796, 6.657], [-3.355, 6.395, 8.12], [-10.067, 6.395, 8.12], [-3.355, 3.197, 8.12], [-10.067, 3.197, 8.12], [-0.0, 0.0, 8.879], [-6.712, 0.0, 8.879], [-0.0, 3.197, 8.879], [-6.712, 3.197, 8.879], [-3.356, 0.0, 10.178], [-10.068, 0.0, 10.178], [-3.356, 3.197, 10.178], [-10.068, 3.197, 10.178], [0.0, 1.599, 10.178], [-6.712, 1.599, 10.178], [0.0, 4.796, 10.178], [-6.712, 4.796, 10.178], [-2.052, 1.599, 10.178], [-8.764, 1.599, 10.178], [-2.052, 4.796, 10.178], [-8.764, 4.796, 10.178], [-4.66, 1.599, 10.178], [-11.371, 1.599, 10.178], [-4.66, 4.796, 10.178], [-11.371, 4.796, 10.178], [-0.019, 0.001, 11.52], [-6.689, -0.002, 11.505], [-0.018, 3.198, 11.518], [-6.691, 3.196, 11.492], [-3.323, 6.395, 12.251], [-10.102, 6.395, 12.238], [-3.317, 3.196, 12.252], [-10.108, 3.196, 12.236], [0.011, 6.402, 13.573], [-6.706, 6.388, 13.556], [0.016, 3.206, 13.564], [-6.716, 3.188, 13.534], [-3.357, 1.598, 13.536], [-10.058, 1.596, 13.518], [-3.357, 4.793, 13.535], [-10.059, 4.795, 13.516], [-5.391, 1.601, 13.555], [-12.109, 1.604, 13.584], [-5.392, 4.778, 13.551], [-12.109, 4.807, 13.578], [-1.302, 1.608, 13.668], [-8.027, 1.595, 13.469], [-1.303, 4.804, 13.662], [-8.027, 4.783, 13.474], [-3.374, -0.005, 14.869], [-10.045, -0.005, 14.859], [-3.358, 3.195, 14.881], [-10.04, 3.194, 14.846], [-7.159, 6.301, 16.45], [-5.084, 7.872, 17.906], [-10.144, 3.183, 16.966], [-13.188, 9.696, 16.658], [-16.144, 9.56, 16.866], [-10.087, 6.376, 16.992], [-7.112, 9.575, 16.508], [-13.141, 6.568, 16.708], [-16.096, 6.367, 16.836], [-18.444, 4.752, 18.052], [-8.334, 9.339, 19.645], [-5.828, 4.236, 20.816], [-10.968, 8.026, 20.741], [-13.553, 6.689, 19.686], [-16.17, 5.609, 20.73], [-7.578, 6.622, 20.698], [-18.117, 7.854, 20.729], [-10.254, 5.122, 20.634], [-12.781, 10.129, 19.58], [-15.377, 9.142, 20.742], [-8.122, 6.265, 23.636], [-5.438, 7.544, 23.636], [-10.807, 4.986, 23.636], [-13.492, 10.102, 23.636], [-16.176, 8.823, 23.636], [-10.136, 8.504, 23.636], [-7.451, 9.782, 23.636], [-12.82, 7.224, 23.636], [-15.505, 5.946, 23.636], [-18.19, 4.667, 23.636], [-8.122, 9.463, 26.569], [-5.438, 4.347, 26.569], [-10.807, 8.184, 26.569], [-13.492, 6.905, 26.569], [-16.176, 5.626, 26.569], [-7.451, 6.585, 26.569], [-18.19, 7.864, 26.569], [-10.136, 5.306, 26.569], [-12.821, 10.422, 26.569], [-15.505, 9.143, 26.569]]}, "structure_relaxed_by_DFT": {"cell_angstrom": [[0.0, 6.395, 0.0], [-13.424, 0.0, 0.0], [0.0, 0.0, 32.069]], "elements": ["O", "O", "O", "O", "Sn", "Sn", "Sn", "Sn", "Sn", "Sn", "Sn", "Sn", "O", "O", "O", "O", "O", "O", "O", "O", "O", "O", "O", "O", "O", "O", "O", "O", "Sn", "Sn", "Sn", "Sn", "Sn", "Sn", "Sn", "Sn", "O", "O", "O", "O", "O", "O", "O", "O", "O", "O", "O", "O", "O", "O", "O", "O", "Sn", "Sn", "Sn", "Sn", "Sn", "Sn", "Sn", "Sn", "O", "O", "O", "O", "O", "O", "O", "O", "O", "O", "O", "O", "Sn", "Sn", "Sn", "Sn", "Sn", "Sn", "Sn", "Sn", "Sn", "Sn", "Sn", "Sn", "Sn", "Sn", "Sn", "Sn", "Sn", "Sn", "Sn", "Sn", "Sn", "Sn", "Sn", "Sn", "Sn", "Sn", "Sn", "Sn", "Sn", "Sn", "Sn", "Sn", "Sn", "Sn", "Sn", "Sn", "Sn", "Sn", "Sn", "Sn"], "positions_angstrom": [[-3.357, 0.0, 5.5], [-10.069, 0.0, 5.5], [-3.357, 3.197, 5.5], [-10.069, 3.197, 5.5], [-0.0, 6.395, 6.886], [-6.712, 6.395, 6.886], [-0.0, 3.197, 6.886], [-6.712, 3.197, 6.886], [-3.356, 1.599, 6.672], [-10.068, 1.599, 6.672], [-3.356, 4.796, 6.672], [-10.068, 4.796, 6.672], [-5.468, 1.598, 6.657], [-12.18, 1.598, 6.657], [-5.468, 4.796, 6.657], [-12.18, 4.796, 6.657], [-1.244, 1.598, 6.657], [-7.956, 1.598, 6.657], [-1.244, 4.796, 6.657], [-7.956, 4.796, 6.657], [-3.355, 6.395, 8.12], [-10.067, 6.395, 8.12], [-3.355, 3.197, 8.12], [-10.067, 3.197, 8.12], [-0.0, 0.0, 8.879], [-6.712, 0.0, 8.879], [-0.0, 3.197, 8.879], [-6.712, 3.197, 8.879], [-3.356, 0.0, 10.178], [-10.068, 0.0, 10.178], [-3.356, 3.197, 10.178], [-10.068, 3.197, 10.178], [0.0, 1.599, 10.178], [-6.712, 1.599, 10.178], [0.0, 4.796, 10.178], [-6.712, 4.796, 10.178], [-2.052, 1.599, 10.178], [-8.764, 1.599, 10.178], [-2.052, 4.796, 10.178], [-8.764, 4.796, 10.178], [-4.66, 1.599, 10.178], [-11.371, 1.599, 10.178], [-4.66, 4.796, 10.178], [-11.371, 4.796, 10.178], [-0.024, 0.004, 11.494], [-6.681, -0.003, 11.503], [-0.023, 3.2, 11.5], [-6.679, 3.193, 11.48], [-3.371, 6.385, 12.244], [-10.093, 6.386, 12.209], [-3.359, 3.191, 12.242], [-10.109, 3.189, 12.208], [-0.001, 6.413, 13.551], [-6.737, 6.378, 13.577], [0.005, 3.213, 13.561], [-6.74, 3.179, 13.522], [-3.371, 1.59, 13.535], [-10.077, 1.584, 13.487], [-3.368, 4.78, 13.544], [-10.081, 4.784, 13.489], [-5.412, 1.599, 13.616], [-12.117, 1.61, 13.511], [-5.409, 4.759, 13.609], [-12.118, 4.819, 13.507], [-1.318, 1.611, 13.602], [-8.047, 1.595, 13.437], [-1.318, 4.814, 13.6], [-8.051, 4.762, 13.423], [-3.35, -0.017, 14.871], [-10.067, -0.022, 14.814], [-3.324, 3.172, 14.885], [-10.086, 3.175, 14.806], [-7.301, 6.175, 16.445], [-5.257, 7.856, 17.607], [-10.305, 3.061, 16.913], [-13.196, 9.977, 16.591], [-16.035, 9.401, 16.884], [-10.191, 6.341, 16.963], [-7.298, 9.65, 16.508], [-13.105, 6.657, 16.609], [-16.015, 6.384, 16.838], [-18.285, 4.696, 17.783], [-8.234, 9.451, 19.488], [-5.694, 4.286, 20.492], [-10.878, 8.161, 20.321], [-13.518, 6.908, 19.595], [-16.139, 5.695, 20.266], [-7.504, 6.62, 20.125], [-18.128, 7.891, 20.379], [-10.168, 5.293, 20.179], [-12.801, 10.333, 19.586], [-15.497, 9.226, 20.202], [-8.054, 6.329, 23.218], [-5.37, 7.608, 23.218], [-10.739, 5.05, 23.218], [-13.424, 10.166, 23.218], [-16.108, 8.887, 23.218], [-10.068, 8.567, 23.218], [-7.383, 9.846, 23.218], [-12.752, 7.288, 23.218], [-15.437, 6.009, 23.218], [-18.122, 4.73, 23.218], [-8.054, 9.527, 26.152], [-5.37, 4.411, 26.152], [-10.739, 8.248, 26.152], [-13.424, 6.969, 26.152], [-16.108, 5.69, 26.152], [-7.383, 6.649, 26.152], [-18.122, 7.928, 26.152], [-10.068, 5.37, 26.152], [-12.753, 10.486, 26.152], [-15.437, 9.207, 26.152]]}, "work_of_adhesion_is_capped": "The calculated work to part is larger than the metal's own work of cohesion, so the work of adhesion is the latter. The work to part is the interface's, and a margin of under about 0.1 J/m² doesn't settle which would break first.", "notes_on_the_results": {"known_limit": "The work to part is the strained film's, while the metal's surface energy is the unstrained one. The contact angle, the cap on the work of adhesion and any interface energy therefore mix the two, and may be biased where the strain changes the film's area by over 5%, as it does in this cell. The size of that bias wasn't calculated. The size of a negative barrier is unsure. Such a value says only that this method finds no barrier, with r²SCAN+rVV10's Fermi level above even HSE06's bulk conduction edge. Electrons can then enter the ceramic and bend its bands over 1 to 3 nm, so the value depends on the depth at which it's read, which here is the middle of a thin slab. On TiO₂ and titanates, and less so on NaTaO₃ and WO₃, a negative value may come more from the line-up than from bending, as it depends on which atoms place the edge. Which atoms place the edge correctly wasn't established.", "warnings": ["The first layer's atoms have moved sideways against one another by 1.0 Å in rms, so that layer has turned or rearranged under the rest of the film, and the results are for that structure. In PET-MAD this placing takes 0.93 J/m² to part, against a median of 0.91 for all 16.", "In every placing that PET-MAD tried, some atom left its layer, so this interface is not abrupt."]}, "run_times": ["search of a film's placings with PET-MAD (112 atoms): 89 s on 16 vCPUs (AMD EPYC).", "r²SCAN+rVV10 relaxation of a slab, 5 runs (40 to 112 atoms): 38 to 455 s each on 16 vCPUs (AMD EPYC).", "r²SCAN+rVV10 levels of a slab (112 atoms): 65 s on 16 vCPUs (AMD EPYC)."]}